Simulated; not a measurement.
{"material": "amorphous SiO₂/largely crystalline HfO₂ with an oxide layer of 75% Ge and 25% In", "family": "dipole layers between amorphous silica and largely crystalline hafnia", "design": {"dopant": "In", "codopant": "Ge", "share": 75}, "added_cations_1e14_per_cm2": {"Ge": 5.44, "In": 1.81}, "method": "Learned potentials made this structure. NEP89 quenched the two films, and PET-MAD relaxed them, and then, with every mass set to 25 u, melted the middle of the stack at 5000 K, held it at 3200 K for 4.5 ps, cooled it to 1400 K in 9 ps and then to 100 K, and relaxed it. r²SCAN at 500 eV (PAW, Γ point, dipole correction) then relaxed it for up to 12 steps, towards 0.12 eV/Å. Atoms tagged 0 stayed where the potentials put them, and those tagged 2 moved as one body. The undoped stacks' and crystalline oxides' values were calculated beforehand in the DFT code, with the same PAW files. A threshold shift is the vacuum step of a blank, which is the same stack with a layer of HfO₂, less this stack's.", "check_against_measurements": "This method missed its check: for six elements, differences between mean shifts were 0.32 V off, where 0.25 was allowed and predicting no change gives 0.44. That supports a large change's direction, and not its size. The other quantities are unchecked. No measured shift was compared for Ge. No measured shift was compared for In.", "limits": "There is no silicon channel, gate metal or fixed charge, and the layer was put at the interface by hand. The potentials have no explicit long-range electrostatics. PET-MAD's energies favour large dipoles more than r²SCAN's do, so it probably exaggerates differences between layers. The slab's free faces can set its gap. The melt's height is fixed by an assumed volume for each oxide, which the added thickness mostly repeats.", "note": "This is one small glass. Its step scatters from glass to glass by 0.6 to 1.2 V, depending on the layer, so only the mean of many is a prediction. A state's shares are as the DFT code divides it among the atoms, and another division would give other shares.", "zero_of_the_shifts": "The blank only adds HfO₂ to HfO₂, which should shift nothing, yet its vacuum step lies 0.26 ± 0.05 V from that of the stack with no layer, for an unknown cause. So the zero of these shifts is unsure by about that much, and those from the blank were mostly more negative than the measured ones. This layer's mean shift is negative from the blank and positive from the stack with no layer, so the calculation doesn't show which way it moves a threshold.", "threshold_shift_of_all_cells_V": {"mean": -0.107, "standard_error": 0.071, "cells": 124, "mean_from_the_stack_with_no_layer": 0.168}, "r2SCAN": {"vacuum_step_hafnia_less_silica_eV": -0.974, "slab_gap_eV": 2.572, "highest_filled_state_shares": {"O": 0.95, "Si": 0.0, "Hf": 0.05, "Ge": 0.0, "In": 0.0}, "lowest_empty_state_shares": {"O": 0.56, "Si": 0.02, "Hf": 0.02, "Ge": 0.13, "In": 0.27}, "threshold_shift_V": -0.44, "largest_force_left_eV_per_angstrom": 0.096, "dopants": {"Ge": {"effective_coordination_number": 3.95, "oxygen_bond_angstrom": 1.763, "share_of_its_oxygens_on_Si": 0.21, "share_of_its_oxygens_on_Hf": 0.47}, "In": {"effective_coordination_number": 4.13, "oxygen_bond_angstrom": 2.105, "share_of_its_oxygens_on_Si": 0.22, "share_of_its_oxygens_on_Hf": 0.67}}, "Si_O_Si_bridges": 44, "oxygens_on_one_Si": 8, "O_O_bonds": 0}, "structure_from_the_learned_potentials": {"cell_angstrom": [10.5, 10.5, 29.0], "elements": "O O O O O Si Si O Si Si Si O Si Si O O O Si O Si Si O O Si Si Si O O O O O Si O O O O O O O O Si O O O Si O O O O O O O O Si O O O Si Si O Si Si Si O Si O Si O O O O O Hf O O O Hf O Hf O O O O O O O Hf O O O Hf Hf O O O O Hf O O O O O O Hf Hf O Hf O Hf O O Hf O O Hf Hf O O Hf O Hf O Hf O Hf O Hf O O Hf O Hf O O Hf O O O O O O O Hf Hf O Ge O O O O O O Ge O In Ge O Ge O In O O O Ge O O Ge", "tags": "10101100000011110010110100110001001100111010000101011100101101001011011021122222121211221221222121211111111222211122211221121112221212122121121111111111111111111111111", "positions_angstrom": [[9.751, 7.48, 10.573], [6.463, 9.793, 5.177], [8.208, 5.957, 12.119], [7.145, 3.904, 5.558], [6.941, 2.439, 12.812], [9.35, 0.799, 8.95], [5.062, 9.721, 6.015], [4.737, 3.018, 6.101], [2.286, 0.317, 6.095], [1.471, 7.931, 7.364], [6.609, 5.971, 8.45], [3.157, 4.156, 7.831], [2.02, 5.552, 11.542], [9.533, 5.976, 11.157], [1.194, 8.071, 8.919], [10.327, 4.531, 14.71], [5.326, 6.929, 8.076], [5.747, 4.28, 6.293], [2.97, 6.685, 12.283], [3.699, 2.698, 7.291], [0.281, 8.651, 10.093], [4.774, 1.912, 11.281], [3.79, 0.089, 5.459], [5.749, 1.4, 12.529], [8.681, 3.822, 6.126], [6.807, 9.943, 8.444], [9.963, 9.998, 9.72], [4.144, 9.18, 11.524], [4.597, 8.189, 5.905], [6.177, 4.528, 7.844], [0.676, 4.201, 8.47], [3.777, 1.826, 9.982], [8.748, 3.639, 7.746], [8.982, 10.395, 5.238], [0.439, 5.57, 11.904], [6.597, 5.912, 10.086], [1.889, 9.407, 6.806], [8.011, 6.479, 7.729], [9.768, 2.213, 9.624], [7.715, 0.704, 8.946], [2.16, 4.204, 9.074], [4.516, 2.015, 8.51], [4.954, 1.136, 13.928], [9.978, 0.842, 7.454], [9.97, 1.032, 5.838], [5.452, 10.163, 7.554], [8.366, 7.775, 5.415], [2.562, 2.925, 9.989], [2.732, 6.909, 7.111], [1.444, 8.967, 11.175], [0.962, 0.732, 5.23], [2.231, 0.33, 12.632], [2.981, 0.404, 10.054], [2.729, 9.941, 11.338], [9.45, 2.54, 5.479], [2.49, 1.681, 6.968], [6.298, 7.79, 11.968], [7.912, 9.303, 5.756], [5.76, 9.163, 11.305], [6.292, 9.158, 9.766], [9.066, 6.73, 6.47], [6.652, 6.246, 11.683], [4.341, 6.862, 6.766], [4.889, 5.607, 5.861], [4.735, 1.03, 15.551], [9.337, 5.275, 5.788], [9.732, 3.702, 9.004], [6.364, 10.456, 12.058], [0.046, 7.358, 6.8], [2.274, 5.555, 9.957], [9.249, 4.821, 10.065], [7.828, 9.237, 7.39], [9.706, 9.52, 22.283], [0.968, 2.885, 16.613], [4.422, 2.633, 20.227], [0.319, 0.77, 22.004], [7.038, 7.77, 23.374], [5.886, 2.52, 23.813], [4.447, 2.518, 22.294], [3.078, 9.512, 23.756], [9.932, 0.836, 17.662], [0.634, 6.02, 23.819], [1.679, 2.183, 20.146], [5.887, 6.023, 23.813], [1.323, 5.641, 16.647], [9.583, 2.492, 20.141], [7.038, 4.271, 23.379], [3.077, 6.015, 23.767], [3.962, 7.835, 18.088], [0.32, 4.268, 22.007], [9.703, 2.52, 22.286], [2.737, 8.08, 19.738], [3.041, 0.768, 21.808], [5.566, 4.268, 21.997], [3.078, 2.51, 23.772], [9.29, 4.48, 17.617], [9.705, 6.02, 22.282], [3.285, 3.027, 18.199], [0.634, 2.517, 23.823], [7.45, 2.413, 18.501], [9.018, 7.524, 15.12], [1.023, 7.186, 14.117], [1.111, 7.708, 18.758], [5.442, 2.906, 18.254], [8.247, 8.137, 19.611], [4.798, 4.67, 17.115], [7.995, 0.919, 17.197], [5.568, 7.766, 21.988], [4.449, 6.016, 22.293], [3.044, 7.756, 21.808], [8.325, 2.524, 23.751], [5.262, 6.217, 18.385], [4.881, 10.053, 16.186], [3.896, 5.915, 19.919], [1.786, 7.765, 23.393], [1.785, 4.265, 23.399], [8.294, 4.27, 21.794], [1.769, 9.829, 20.195], [5.382, 9.36, 18.046], [8.294, 0.774, 21.794], [7.035, 0.771, 23.377], [9.134, 6.094, 19.885], [1.248, 0.78, 16.328], [8.325, 9.521, 23.744], [0.053, 6.222, 18.219], [4.959, 0.843, 18.478], [0.293, 0.702, 19.59], [3.042, 4.258, 21.815], [0.635, 9.518, 23.82], [4.451, 9.516, 22.285], [0.812, 9.395, 15.83], [1.787, 0.766, 23.395], [8.944, 7.654, 17.752], [0.322, 7.771, 21.999], [2.578, 3.946, 19.841], [5.886, 9.52, 23.807], [8.326, 6.024, 23.746], [4.303, 9.501, 20.055], [8.296, 7.768, 21.792], [9.554, 9.607, 20.156], [6.362, 7.644, 19.359], [5.564, 0.77, 21.992], [8.39, 4.003, 19.516], [3.301, 0.855, 19.672], [8.641, 2.507, 15.7], [7.934, 8.235, 16.342], [2.981, 5.157, 14.682], [10.158, 9.425, 13.219], [6.461, 4.642, 19.132], [0.314, 1.308, 14.551], [7.368, 9.858, 18.404], [9.913, 1.46, 12.113], [0.517, 0.47, 13.016], [5.819, 2.01, 16.343], [2.971, 3.757, 16.336], [9.935, 3.608, 16.214], [3.178, 1.619, 15.753], [1.171, 5.694, 14.921], [5.592, 5.378, 12.661], [8.741, 2.105, 13.627], [2.806, 4.253, 12.227], [1.052, 4.978, 19.332], [6.334, 7.676, 16.752], [10.429, 8.479, 14.652], [8.016, 9.926, 15.835], [1.948, 0.55, 18.16], [3.889, 5.379, 13.068]]}, "structure_after_r2SCAN": {"cell_angstrom": [10.5, 10.5, 29.0], "elements": "O O O O O Si Si O Si Si Si O Si Si O O O Si O Si Si O O Si Si Si O O O O O Si O O O O O O O O Si O O O Si O O O O O O O O Si O O O Si Si O Si Si Si O Si O Si O O O O O Hf O O O Hf O Hf O O O O O O O Hf O O O Hf Hf O O O O Hf O O O O O O Hf Hf O Hf O Hf O O Hf O O Hf Hf O O Hf O Hf O Hf O Hf O Hf O O Hf O Hf O O Hf O O O O O O O Hf Hf O Ge O O O O O O Ge O In Ge O Ge O In O O O Ge O O Ge", "tags": "10101100000011110010110100110001001100111010000101011100101101001011011021122222121211221221222121211111111222211122211221121112221212122121121111111111111111111111111", "positions_angstrom": [[9.833, 7.583, 10.623], [6.463, 9.793, 5.177], [8.301, 6.024, 12.113], [7.145, 3.904, 5.558], [7.296, 2.554, 12.532], [9.344, 0.831, 8.947], [5.062, 9.721, 6.015], [4.737, 3.018, 6.101], [2.286, 0.317, 6.095], [1.471, 7.931, 7.364], [6.609, 5.971, 8.45], [3.157, 4.156, 7.831], [2.081, 5.596, 11.528], [9.623, 6.06, 11.152], [1.216, 8.126, 8.925], [10.771, 5.291, 14.745], [5.326, 6.929, 8.076], [5.747, 4.28, 6.293], [3.052, 6.798, 12.113], [3.699, 2.698, 7.291], [0.358, 8.755, 10.123], [4.939, 2.041, 11.242], [3.79, 0.089, 5.459], [5.998, 1.596, 12.461], [8.681, 3.822, 6.126], [6.807, 9.943, 8.444], [9.992, 10.069, 9.743], [4.228, 9.238, 11.601], [4.597, 8.189, 5.905], [6.177, 4.528, 7.844], [0.676, 4.201, 8.47], [3.868, 1.881, 10.009], [8.748, 3.639, 7.746], [8.982, 10.395, 5.238], [0.512, 5.663, 11.914], [6.661, 5.973, 10.076], [1.889, 9.407, 6.806], [8.011, 6.479, 7.729], [9.73, 2.246, 9.633], [7.713, 0.717, 8.922], [2.162, 4.184, 9.079], [4.516, 2.015, 8.51], [5.347, 1.613, 13.948], [9.978, 0.842, 7.454], [9.97, 1.032, 5.838], [5.452, 10.163, 7.554], [8.366, 7.775, 5.415], [2.612, 2.944, 10.031], [2.732, 6.909, 7.111], [1.52, 9.126, 11.19], [0.962, 0.732, 5.23], [2.506, 0.596, 12.56], [3.146, 0.427, 10.035], [2.844, 10.039, 11.357], [9.45, 2.54, 5.479], [2.49, 1.681, 6.968], [6.42, 7.881, 11.97], [7.912, 9.303, 5.756], [5.834, 9.256, 11.35], [6.304, 9.211, 9.789], [9.066, 6.73, 6.47], [6.765, 6.341, 11.659], [4.341, 6.862, 6.766], [4.889, 5.607, 5.861], [5.217, 1.676, 15.588], [9.337, 5.275, 5.788], [9.726, 3.735, 9.014], [6.433, 10.558, 12.087], [0.046, 7.358, 6.8], [2.285, 5.539, 9.94], [9.314, 4.908, 10.052], [7.828, 9.237, 7.39], [10.314, 10.272, 22.296], [1.448, 3.583, 16.603], [5.026, 3.391, 20.228], [0.927, 1.522, 22.017], [7.646, 8.522, 23.387], [6.494, 3.272, 23.826], [5.055, 3.27, 22.307], [3.686, 10.263, 23.769], [10.461, 1.563, 17.677], [1.242, 6.772, 23.832], [2.266, 2.935, 20.197], [6.495, 6.775, 23.826], [1.878, 6.4, 16.642], [10.159, 3.237, 20.135], [7.647, 5.022, 23.392], [3.685, 6.767, 23.78], [4.521, 8.571, 18.126], [0.928, 5.02, 22.02], [10.312, 3.272, 22.299], [3.311, 8.822, 19.768], [3.649, 1.52, 21.821], [6.175, 5.02, 22.01], [3.686, 3.262, 23.785], [9.817, 5.186, 17.594], [10.313, 6.772, 22.295], [3.835, 3.709, 18.235], [1.243, 3.269, 23.836], [8.008, 3.135, 18.485], [9.512, 8.173, 15.15], [1.493, 7.898, 14.082], [1.675, 8.395, 18.829], [6.0, 3.643, 18.244], [8.827, 8.869, 19.64], [5.295, 5.389, 17.137], [8.532, 1.605, 17.237], [6.176, 8.518, 22.001], [5.058, 6.768, 22.306], [3.652, 8.508, 21.821], [8.934, 3.276, 23.764], [5.831, 6.951, 18.381], [5.384, 10.725, 16.269], [4.47, 6.652, 19.932], [2.395, 8.517, 23.406], [2.393, 5.017, 23.412], [8.902, 5.022, 21.807], [2.366, 10.581, 20.203], [5.942, 10.083, 18.122], [8.902, 1.526, 21.807], [7.643, 1.523, 23.39], [9.713, 6.814, 19.881], [1.75, 1.46, 16.35], [8.934, 10.273, 23.757], [0.617, 6.941, 18.228], [5.55, 1.581, 18.508], [0.863, 1.454, 19.611], [3.65, 5.01, 21.828], [1.244, 10.27, 23.833], [5.059, 10.268, 22.298], [1.286, 10.068, 15.851], [2.395, 1.518, 23.408], [9.514, 8.389, 17.772], [0.93, 8.523, 22.012], [3.162, 4.69, 19.871], [6.495, 10.272, 23.82], [8.934, 6.776, 23.759], [4.892, 10.249, 20.073], [8.904, 8.52, 21.804], [10.146, 10.35, 20.164], [6.945, 8.353, 19.394], [6.173, 1.522, 22.005], [8.959, 4.733, 19.515], [3.867, 1.612, 19.681], [9.132, 3.157, 15.648], [8.468, 8.915, 16.378], [3.338, 5.695, 14.628], [10.435, 10.175, 13.316], [7.031, 5.372, 19.105], [0.932, 2.004, 14.556], [7.938, 10.57, 18.448], [10.351, 2.203, 12.177], [0.917, 1.141, 13.051], [6.321, 2.694, 16.299], [3.442, 4.455, 16.399], [10.411, 4.292, 16.178], [3.684, 2.306, 15.789], [1.623, 6.42, 14.932], [5.709, 5.47, 12.609], [8.984, 2.601, 13.62], [2.898, 4.373, 12.309], [1.621, 5.659, 19.289], [6.879, 8.349, 16.808], [10.886, 9.172, 14.665], [8.53, 10.609, 15.861], [2.483, 1.316, 18.182], [4.021, 5.587, 12.969]]}, "run_times": ["melt and quench of 2 cells with the learned potential PET-MAD, 64 runs (167 atoms): 2,345 to 8,513 s each on 4 vCPUs (AMD EPYC, Intel Xeon).", "r²SCAN relaxation, 126 runs (167 atoms): 116 to 744 s each on 16 vCPUs (AMD EPYC, Intel Xeon).", "HSE06 single point, 4 runs (167 atoms): 436 to 985 s each on 16 vCPUs (AMD EPYC, Intel Xeon).", "r²SCAN relaxation (167 atoms): 988 s on 16 vCPUs (Intel Xeon)."]}